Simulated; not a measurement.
{"formula": "CeFe2Al10", "space_group": "Cmcm", "property": "surface energy and work function", "of": {"face": "(1 1 1)", "termination": "half a plane of Fe, with Al at 0.37 Å beneath it as cut"}, "method": {"name": "r²SCAN on a slab", "program": "dft", "known_error": "In our r²SCAN tests on four faces of Fe and Ni, work functions were 0.25 to 1.0 eV too low, and Fe's mean surface energy matched measurement; other magnets' are untested."}, "notes": ["The slab was started in the crystal's magnetic order, and no other was tried at the face.", "Its f electrons can settle in other orbitals than the crystal's, which isn't checked directly. In our tests that moved a metal's surface energy by about 0.1 J/m², and made an oxide's far too high.", "The surface stress is rough: in our test on one face of a metal, it went from 0.8 to 1.9 N/m with the mesh and the thickness.", "The moments are sizes, for each element's outermost atoms, however deep those lie. Each is within a sphere whose radius is about 0.4 of its atom's shortest bond, so a change in that bond at the face changes the value by that alone.", "The cut leaves half of one plane on each side, and a face that ends in a whole plane can have very different values.", "The cut breaks 19.8 Al–Al (2.68 to 2.82 Å), 13.2 Ce–Al (3.13 to 3.27 Å), 13.2 Fe–Al (2.51 to 2.72 Å) and 5.3 Ce–Fe (3.41 to 3.42 Å) bonds per nm², for the two new faces together.", "The slab is bare and stoichiometric. A learned potential (PET-OMat) chose its cut and starting positions, from which r²SCAN relaxed it. A reconstruction may have been missed, and no other thickness was tried.", "The remaining notes are on the crystal's structure and ground state.", "r²SCAN leaves the 4f electron of trivalent Ce at the Fermi level, which can make an insulator a metal. A partly filled 4f shell has several states in r²SCAN, and a calculation can end in one that is up to 0.1 eV per atom above the lowest.", "r²SCAN can give a metal moments that are too large, or that the real one lacks, and can choose the wrong order."], "structure": {"cell": {"a": 8.914, "b": 10.153, "c": 8.966}, "sites": [["Ce", "4c", 0, 0.1228, 0.25], ["Fe", "8d", 0.25, 0.25, 0], ["Al", "8e", 0.2278, 0, 0], ["Al", "8f", 0, 0.1624, 0.5987], ["Al", "8f", 0, 0.3769, 0.0532], ["Al", "8g", 0.1489, 0.6276, 0.25], ["Al", "8g", 0.2301, 0.3608, 0.25]], "relaxed_in": "r²SCAN", "starting_structure": "a calculated one from the Materials Project", "slab": {"atoms": 104, "thickness_A": 10.7, "surface_cell": {"a": 12.64, "b": 13.51, "gamma": 62.3}}}, "values": {"surface_energy_J_per_m2": 1.58, "work_function_eV": 3.88, "tensile_surface_stress_averaged_over_directions_N_per_m": 0.9, "outer_atoms_move_out_from_slab_middle_A": {"Fe": -0.16}, "moment_within_spheres_of_topmost_atoms_μB": {"Fe": 2.62, "Ce": 1.02}, "their_moment_within_spheres_in_the_crystal_μB": {"Fe": 1.23, "Ce": 0.61}}, "ground_state": {"method": "r²SCAN", "program": "dft", "energy_above_hull_meV_per_atom": 0, "magnetic_order": "antiferromagnetic"}, "notes_on_the_results": {"notes": ["Another cut of this face gives 1.58 J/m², as the mean of its two sides."]}, "run_times": {"this_property": ["The learned potential PET-OMat, first guess at the structure, which DFT may not use (52 atoms): 11 s on 4 vCPUs (AMD EPYC).", "The learned potential PET-OMat, screening and relaxations of candidate slabs, 8 runs: from 8 s (at most 96 atoms) to 7.9 min (at most 200 atoms, 9 faces) on 16 vCPUs, summing to 14 min.", "r²SCAN relaxation in a fixed cell (104 atoms, 20 k-points, spin-polarised, cell with vacuum, 5 steps): 17 s on one H100 GPU.", "r²SCAN relaxation in a fixed cell, 5 runs (104 atoms, spin-polarised, cell with vacuum): from 7.2 min (15 k-points, 6 steps) to 16 min (15 k-points, 7 steps) on 16 vCPUs (AMD EPYC), summing to 50 min.", "r²SCAN single point, 9 runs (spin-polarised): from 4.5 min (52 atoms, 336 k-points) to 34 min (104 atoms, 42 k-points, cell with vacuum) on 16 vCPUs, summing to 1.7 h.", "Together these used 44 vCPU-hours and 17 s of an H100.", "These runs were for 6 cuts of its faces together."]}}